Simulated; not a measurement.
{"formula": "CrTiVO6", "space_group": "P4_2nm", "property": "electric field gradients and quadrupole couplings", "method": {"name": "r²SCAN+U (U = 1 eV on Cr, 1.4 eV on Ti and 1 eV on V)", "program": "dft", "known_error": "In our tests on 74 crystals, none a known magnet or with a U, 83 quadrupole couplings lay typically 10% from the measured ones, but small ones can be far off, and in four salts with nearly degenerate d orbitals Fe's Mössbauer splittings were mostly 1.6 to 3 times too large."}, "notes": ["The gradients are for atoms at rest. Vzz is the tensor's principal value of largest size. A coupling is the size of eQVzz/h, for the isotope's tabulated quadrupole moment Q (Stone, IAEA, INDC(NDS)-0833, 2021). A site's number counts its element's sites in the structure's order.", "The gradients are those of the magnetic state, whose order, uneven filling of the orbitals or slight distortion can give a site a gradient or an asymmetry that the structure's symmetry forbids. Where it makes a site's atoms differ, the largest is given. An NQR line leaves out the hyperfine field of that order, which would split it.", "The remaining notes are on the crystal's structure and ground state.", "In our tests on oxides, the gap in r²SCAN with a U missed measured ones by 0.5 eV on average, and was about as often too wide as too narrow.", "r²SCAN+U can choose the wrong magnetic order, or give one to a crystal that really has none."], "caution": "Some of these results are doubtful; see the notes after them.", "values": {"sites": {"Cr": {"Vzz_1e21_V_per_m2": 1.95, "asymmetry": 0.37, "isotope": "53Cr", "quadrupole_coupling_size_MHz": 7.06, "highest_NQR_line_MHz": 3.61}, "Ti": {"Vzz_1e21_V_per_m2": -0.58, "asymmetry": 0.75, "isotope": "49Ti", "quadrupole_coupling_size_MHz": 3.44, "highest_NQR_line_MHz": 0.694}, "V": {"Vzz_1e21_V_per_m2": 2.19, "asymmetry": 0.6, "Vzz_axis": "at right angles to c (towards a neighbouring O)", "isotope": "51V", "quadrupole_coupling_size_MHz": 2.76, "highest_NQR_line_MHz": 0.568}, "O1": {"Vzz_1e21_V_per_m2": 3.05, "asymmetry": 0.81, "isotope": "17O", "quadrupole_coupling_size_MHz": 1.89, "highest_NQR_line_MHz": 0.515}, "O2": {"Vzz_1e21_V_per_m2": -3.57, "asymmetry": 0.4, "isotope": "17O", "quadrupole_coupling_size_MHz": 2.21, "highest_NQR_line_MHz": 0.644}, "O3": {"Vzz_1e21_V_per_m2": -4.64, "asymmetry": 0.95, "isotope": "17O", "quadrupole_coupling_size_MHz": 2.87, "highest_NQR_line_MHz": 0.766}}}, "structure": {"cell": {"a": 4.545, "c": 8.716}, "sites": [["Cr", "2a", 0, 0, 0], ["Ti", "2a", 0, 0, 0.3275], ["V", "2a", 0, 0, 0.6636], ["O", "4c", 0.1932, 0.1932, 0.511], ["O", "4c", 0.1927, 0.1927, 0.8279], ["O", "4c", 0.2019, 0.2019, 0.1706]], "relaxed_in": "r²SCAN+U (U = 1 eV on Cr, 1.4 eV on Ti and 1 eV on V)", "starting_structure": "a calculated one from the Alexandria database"}, "ground_state": {"method": "r²SCAN+U", "program": "dft", "energy_above_hull_meV_per_atom": 52, "magnetic_order": "ferromagnetic"}, "notes_on_the_results": {"notes": ["By Löwdin's projections, V's d orbitals hold 3.08 electrons, and dxy + dx²−y² − (dxz + dyz)/2 − dz² is −0.11, with z along the axis of Vzz. These counts move charge from anions to cations, so they compare only between sites with like neighbours, and to about 0.03 electron. A positive imbalance makes Vzz more positive, but uneven p orbitals, which aren't counted, often outweigh it.", "Where the asymmetry is near 1, Vzz's sign and axis say little."]}, "run_times": {"this_property": ["r²SCAN+U single point with electric field gradients (18 atoms, 256 k-points, spin-polarised): 20 s on 16 vCPUs (AMD EPYC).", "r²SCAN+U single point (18 atoms, 256 k-points, spin-polarised): 22 s on 16 vCPUs (AMD EPYC).", "Together these used 11 vCPU-minutes."]}}